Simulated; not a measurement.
{"formula": "Mo3P", "space_group": "I-42m", "property": "relaxed structure and formation energy", "method": {"name": "r²SCAN", "program": "dft", "known_error": "On compounds other than oxides and halides in our tests, it missed measured formation enthalpies by 0.06 eV per atom and volumes by 1.6% on average. Its competing phases and elements may have used one too. Put on one zero, their energies agreed within 0.13 meV per atom in nine of ten, but about one magnetic run in fifty ended in another state."}, "notes": ["A learned potential took the relaxation's first steps, and DFT finished it. No distortion of lower symmetry was looked for, except any that an order of spins or orbitals brings, so the crystal may be unstable against one.", "The hull is built from a list of measured and predicted phases of these elements, in the same method. Most of those were relaxed by a learned potential and then loosely by DFT, which in a few left the potential's cell as it was.", "In our tests the cohesive energies of 22 transition metals missed by 0.4 eV per atom on average, and a compound carries its elements' errors in proportion.", "The states at the Fermi level are averaged over about 0.1 eV.", "A label such as Mo1 counts that element's sites, in the structure's order.", "The formation energy is relative to bcc Mo and black P (measured enthalpies usually start from red P or else from white P, which lies higher)."], "values": {"formation_energy_eV_per_atom": -0.357, "energy_above_hull_meV_per_atom": 0, "cohesive_energy_eV_per_atom": 5.43, "band_gap_eV": 0.0, "states_at_fermi_level_per_eV_per_atom": 0.7, "unenhanced_sommerfeld_coefficient_mJ_per_K2_per_mol_of_atoms": 1.66, "density_g_per_cm3": 9.16, "volume_Å3_per_atom": 14.45, "magnetic_order": "none", "dimensions_of_bonding": 3, "is_polar": false, "nearest_neighbours_Å": {"Mo–P": 2.44}, "neighbours": {"Mo1": "4 P at 2.49 Å and 11 Mo at 2.79 to 3.18 Å", "Mo2": "2 P at 2.51 Å and 12 Mo at 2.56 to 3.14 Å", "Mo3": "2 P at 2.44 Å (112° apart) and 11 Mo at 2.76 to 3.18 Å [2 more P at 3.20 Å]", "P": "8 Mo (2 at 2.44, 4 at 2.49 and 2 at 2.51 Å) [PMo₈ square antiprism]"}, "lowest_mixture_of_other_formulas": [{"formula": "MoP", "space_group": "P-6m2", "share_of_atoms": 0.5, "formation_energy_eV_per_atom": -0.709, "structure_is_from": "the Materials Project"}, {"formula": "Mo", "share_of_atoms": 0.5}], "energy_above_that_mixture_meV_per_atom": -2}, "measured": ["Measured at 173 K: a = 9.793 Å and c = 4.825 Å (Oliynyk et al., Inorganic Chemistry, 2013; COD 4333614). The relaxed volume is the same. In the measured cell, the relaxed fractional coordinates put every atom within 0.01 Å of its measured place.", "The measured superconducting critical temperature is 5.5 K, by resistivity, magnetisation and heat capacity, on a polycrystal (Shang et al., arXiv:1905.04726, 2019).", "The measured Sommerfeld coefficient is 10.3 mJ/K² per mole of formula units, by heat capacity, on a polycrystal (Shang et al., arXiv:1905.04726, 2019).", "Measured: Sommerfeld coefficient 2.58 mJ/(K² mol of atoms) (by heat capacity, on a polycrystal).", "Measured: band gap 0 eV (a metal, no gap).", "Measured: density 9.07 g/cm³ (α-V3S type, 298 K).", "Measured: density 9.07 g/cm³ (tetragonal).", "Measured: density 9.14 g/cm³ (tetragonal).", "Measured: volume 14.46 Å³/atom (173 K, diffraction)."], "structure": {"cell": {"a": 9.799, "c": 4.817}, "sites": [["Mo", "8f", 0.355, 0, 0], ["Mo", "8i", 0.0923, 0.0923, 0.2334], ["Mo", "8i", 0.2012, 0.2012, 0.7334], ["P", "8g", 0.2915, 0, 0.5]], "relaxed_in": "r²SCAN", "before_relaxation": {"source": "a measured one from the Crystallography Open Database", "space_group": "I-42m", "cell": {"a": 9.793, "c": 4.825}, "sites": [["Mo", "8f", 0.355, 0, 0], ["Mo", "8i", 0.0926, 0.0926, 0.2338], ["Mo", "8i", 0.2013, 0.2013, 0.7336], ["P", "8g", 0.2913, 0, 0.5]]}}, "notes_on_the_results": {"notes": ["Through its 4 P, Mo1 shares edges with 5 Mo, and corners with 18 Mo (Mo–P–Mo 69 to 151°). Through their 2 P, Mo2 and Mo3 each share an edge with 1 Mo, and corners with 12 Mo (Mo–P–Mo 69 to 148°).", "No other structure of this formula was found to lie lower.", "The relaxed crystal is itself among the listed phases, one from the Materials Project, and the Materials Project or the COD lists a sample in its space group.", "No lower state came from starting with parallel or opposed spins."]}, "run_times": {"relaxation_and_ground_state": ["r²SCAN single point, 9 runs (16 atoms): from 14 s (45 k-points, spin-polarised) to 33 s (160 k-points, spin-polarised, light settings) on 4 vCPUs (AMD EPYC), summing to 3.9 min.", "r²SCAN single point, 2 runs (16 atoms, 160 k-points, spin-polarised, light settings): 16 to 53 s each on 16 vCPUs.", "r²SCAN relaxation (16 atoms, 160 k-points, 5 steps): 16 s on 16 vCPUs (AMD EPYC).", "r²SCAN single point with band energies (16 atoms, 180 k-points, bands at 129 k-points): 21 s on 16 vCPUs (AMD EPYC).", "Together these used 44 vCPU-minutes."]}}